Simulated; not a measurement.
{"formula": "Ti4C2BiSb", "space_group": "P-6m2", "property": "relaxed structure and formation energy", "method": {"name": "r²SCAN", "program": "dft", "known_error": "On compounds other than oxides and halides in our tests, it missed measured formation enthalpies by 0.06 eV per atom and volumes by 1.6% on average. Its competing phases and elements may have used any of our builds. Put on one zero, their energies agreed within 0.13 meV per atom in nine of ten, but about one magnetic run in fifty ended in another state."}, "notes": ["A learned potential took the relaxation's first steps, and DFT finished it. No distortion of lower symmetry was looked for, except any that an order of spins or orbitals brings, so the crystal may be unstable against one.", "The values with spin–orbit coupling rest on a further run, with no atom moved. All the others leave it out.", "The hull is built from a list of measured and predicted phases of these elements, in the same method. Most of those were relaxed by a learned potential and then loosely by DFT, which in a few left the potential's cell as it was.", "In our tests the cohesive energies of 22 transition metals missed by 0.4 eV per atom on average, and a compound carries its elements' errors in proportion.", "Without spin–orbit coupling, which lowers free atoms of Tl, Pb, Bi and Po, the cohesive energy is too high.", "The states at the Fermi level are averaged over about 0.1 eV.", "A label such as Ti1 counts that element's sites, in the structure's order.", "Our list of phases has no other structure of this formula, so none was compared."], "structure": {"cell": {"a": 3.265, "c": 13.349}, "sites": [["Ti", "2g", 0, 0, 0.3363], ["Ti", "2h", "1/3", "2/3", 0.1772], ["C", "2i", "2/3", "1/3", 0.2549], ["Bi", "1a", 0, 0, 0], ["Sb", "1d", "1/3", "2/3", 0.5]], "relaxed_in": "r²SCAN", "before_relaxation": {"source": "a calculated one from the Open Quantum Materials Database", "space_group": "P-6m2", "cell": {"a": 3.268, "c": 13.416}, "sites": [["Ti", "2g", 0, 0, 0.3358], ["Ti", "2h", "1/3", "2/3", 0.1771], ["C", "2i", "2/3", "1/3", 0.255], ["Bi", "1a", 0, 0, 0], ["Sb", "1d", "1/3", "2/3", 0.5]]}}, "values": {"formation_energy_eV_per_atom": -0.691, "energy_above_hull_meV_per_atom": 47, "cohesive_energy_eV_per_atom": 5.54, "band_gap_eV": 0.0, "states_at_fermi_level_per_eV_per_atom": 0.7, "unenhanced_sommerfeld_coefficient_mJ_per_K2_per_mol_of_atoms": 1.64, "density_g_per_cm3": 7.36, "volume_Å3_per_atom": 15.41, "magnetic_order": "none", "formation_energy_with_spin_orbit_eV_per_atom": -0.681, "band_gap_with_spin_orbit_eV": 0.0, "states_at_fermi_level_with_spin_orbit_per_eV_per_atom": 0.7, "dimensions_of_bonding": 3, "is_polar": false, "nearest_neighbours_Å": {"Ti–C": 2.15, "Ti–Sb": 2.89, "Ti–Bi": 3.02}, "neighbours": {"Ti1": "3 C at 2.18 Å, 9 Ti (3 at 2.84 and 6 at 3.27 Å) and 3 Sb at 2.89 Å", "Ti2": "3 C at 2.15 Å, 9 Ti (3 at 2.84 and 6 at 3.27 Å) and 3 Bi at 3.02 Å", "C": "6 Ti (3 at 2.15 and 3 at 2.18 Å) [CTi₆ octahedron, angles 82 to 99°]", "Bi": "6 Ti at 3.02 Å and 6 Bi at 3.27 Å [anticuboctahedron]", "Sb": "6 Ti at 2.89 Å and 6 Sb at 3.27 Å [anticuboctahedron]"}, "lowest_mixture_of_other_formulas": [{"formula": "Ti6C5", "space_group": "C2/m", "share_of_atoms": 0.412, "formation_energy_eV_per_atom": -0.984, "structure_is_from": "Alexandria"}, {"formula": "Ti3CSb", "space_group": "Cmcm", "share_of_atoms": 0.25, "formation_energy_eV_per_atom": -0.776, "structure_is_from": "Alexandria"}, {"formula": "Ti10CSb6", "space_group": "P-31m", "share_of_atoms": 0.212, "formation_energy_eV_per_atom": -0.65, "structure_is_by_analogy": true}, {"formula": "Bi", "share_of_atoms": 0.125}], "energy_above_that_mixture_meV_per_atom": 47}, "notes_on_the_results": {"notes": ["Through its 3 C, each Ti shares edges with 3 Ti, and corners with 9 Ti (Ti–C–Ti 97 to 179°). That count leaves out Bi and Sb.", "The formation energy is relative to ω-Ti (lower in r²SCAN than its usual form), graphite, rhombohedral Bi and rhombohedral Sb.", "No lower state came from starting with parallel or opposed spins."]}, "run_times": {"relaxation_and_ground_state": ["The learned potential PET-MAD, first guess at the structure, which DFT may not use (8 atoms): 12 s on 4 vCPUs (AMD EPYC).", "r²SCAN single point, 11 runs (8 atoms): from 9 s (363 k-points, light settings) to 18 s (363 k-points, spin-polarised, light settings) on 4 vCPUs (AMD EPYC), summing to 2.5 min.", "r²SCAN single point, 2 runs (16 atoms, spin-polarised, light settings): 10 s (216 k-points) and 15 s (288 k-points) on 16 vCPUs (AMD EPYC).", "r²SCAN relaxation (8 atoms, 432 k-points, 6 steps): 21 s on 4 vCPUs (AMD EPYC).", "r²SCAN relaxation (8 atoms, 900 k-points, 5 steps): 13 s on 16 vCPUs (AMD EPYC).", "r²SCAN single point with band energies (8 atoms, 432 k-points, bands at 150 k-points): 25 s on 4 vCPUs (AMD EPYC).", "r²SCAN single point with density of states (8 atoms, 243 k-points, 1,944-point k-mesh for the density of states): 18 s on 4 vCPUs (AMD EPYC).", "r²SCAN+SOC single point with density of states (8 atoms, 243 k-points, 1,944-point k-mesh for the density of states): 22 s on 16 vCPUs (AMD EPYC).", "Together these used 31 vCPU-minutes."]}}